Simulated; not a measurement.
{"formula": "SrAg2Te2", "space_group": "C2/c", "property": "refractive index and optical absorption", "method": {"name": "r²SCAN+rVV10 by independent particles, moved to HSE06's gap, without excitons, local fields, phonons or spin–orbit coupling", "program": "dft", "known_error": "In our tests on 54 crystals with direct gaps over 1.2 eV, it missed the refractive index measured below the gap by 3% on average, while Abbe numbers were about a quarter too high, and absorption near the edge was often only half the measured."}, "notes": ["If p, d or f levels of Te form a band edge, spin–orbit coupling mixes them, which can brighten a weak or forbidden transition, though not one that parity forbids, and can shrink the spread between polarisations.", "The onsets share the error of HSE06's gap. In our tests on 80 compounds of Cu or Ag, HSE06 missed the measured gap by 0.35 eV on average, and was usually too narrow.", "The remaining notes are on the crystal's structure and ground state.", "r²SCAN+rVV10 puts Cu's and Ag's filled d levels too high, so such a compound's gap is typically 0.6 to 1.1 eV too narrow, and can close."], "caution": "Some of these results are doubtful; see the notes after them.", "values": {"refractive_index_at_long_wavelengths": 2.74, "electronic_permittivity": 7.5, "refractive_index_at_589_nm": 3.17, "refractive_index_at_589_nm_by_polarisation": {"at 36° from a": 2.84, "along b": 3.23, "at 37° from c": 3.42}, "birefringence_at_long_wavelengths": 0.312, "birefringence_at_589_nm": 0.573, "abbe_number": null, "onset_of_direct_absorption_at_1_per_μm_eV": 2.14, "onset_above_band_gap_eV": 0.39, "onset_of_direct_absorption_at_10_per_μm_eV": 2.64, "direct_absorption_at_589_nm_per_μm": 0.74, "efficiency_of_an_ideal_solar_cell_0.5_μm_thick_by_direct_absorption_percent": 16.8}, "structure": {"cell": {"a": 4.96, "b": 18.001, "c": 6.793, "beta": 91.13}, "sites": [["Ag", "8f", 0.2527, 0.0596, 0.1347], ["Sr", "4e", 0, 0.3113, 0.25], ["Te", "4e", 0, 0.6893, 0.25], ["Te", "4e", 0, 0.9301, 0.25]], "relaxed_in": "r²SCAN+rVV10", "starting_structure": "a calculated one from the Alexandria database"}, "ground_state": {"method": "r²SCAN+rVV10", "program": "dft", "energy_above_hull_meV_per_atom": 92, "magnetic_order": "none"}, "notes_on_the_results": {"notes": ["Every transition is moved up by 0.36 eV, which makes the least direct gap 1.74 eV, as in HSE06. That is also its band gap.", "The transition across r²SCAN+rVV10's least direct gap, at Γ, is weak: its Kane energy 2|p|²/m is 0.48 eV, as a mean over polarisations. The first transition at that point whose mean Kane energy is 1 eV or more lies 0.65 eV higher.", "Direct absorption that is under 1 per μm, but can still matter in a thick piece, begins at the least direct gap of 1.74 eV.", "Some polarisation reaches 1 per μm at 2.07 eV, and at 2.37 eV all of them do, a spread of 0.30 eV. The first polarisation lies at 42° from c and the last at 41° from a, 90° apart.", "Up to 9 eV, the mean ε₂, smoothed by 0.1 eV, has a peak of 13 at 4.2 eV.", "Light of 589 nm lies above the direct gap, so the index there is the real part of a complex one, which we haven't tested and which can change fast with the wavelength. The mean index rises by 0.4461 from 656 to 486 nm, for an Abbe number of 4.9, which doesn't count, since the crystal absorbs at or near those wavelengths.", "Sunlight (AM1.5G) offers 21.2 mA/cm² above the band gap of 1.74 eV, of which a film 500 nm thick on a mirror, with no reflection at its front, absorbs 12.8. With only the radiative loss of a perfect absorber with that gap, a film's efficiency would be 16.8%.", "Spin–orbit coupling, which is left out, narrows the least direct gap by 0.09 eV, and may move the onsets by as much.", "The remaining notes are on the crystal's structure and ground state.", "Another structure of this formula, one from OQMD in space group P-3m1, lies 71 meV per atom below the crystal."]}, "run_times": {"this_property": ["HSE06 single point with band energies (10 atoms, 48 k-points, bands at 2 k-points): 53 s on 16 vCPUs (Intel Xeon).", "r²SCAN+rVV10 single point with independent-particle optics (10 atoms, 60 k-points, 30-point k-mesh for the optics, 144 bands, k·p interpolation between the k-points): 1.8 min on 4 vCPUs (Intel Xeon).", "r²SCAN+rVV10 single point with independent-particle optics (10 atoms, 60 k-points, 1 k-point for the optics, 27 empty bands): 51 s on 4 vCPUs (Intel Xeon).", "Together these used 25 vCPU-minutes."]}}